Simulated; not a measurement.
{"formula": "Au7Bi2", "space_group": "R-3m", "property": "Bader charges", "method": {"name": "r²SCAN, with Bader's analysis of the density", "program": "our DFT code", "known_error": "In our tests on over 100 crystals, our DFT code's and VASP's mean charges of an element differed by 0.01 e in the median, and by about 0.3 e at most, in perchlorates, where our DFT code's match a calculation with all the electrons."}, "notes": ["Sites are numbered by element in the order of the structure's list, and are given only where an element's atoms differ by 0.05 e or more.", "A Bader charge is not an oxidation state: in a salt it's usually smaller, and in an alloy it also counts how the atoms share the space.", "Our own script averages the atoms' charges, and gives any maximum of the density on a bond between two like atoms of a non-metal or metalloid to those atoms.", "Electrons between the atoms, as in an electride, count as an atom's unless the density has a maximum there.", "The values leave out spin–orbit coupling."], "values": {"mean_charges_e": {"Au": -0.18, "Bi": 0.64}, "charges_of_unlike_sites_e": {"Au1": -0.26, "Au2": -0.15, "Au3": -0.16, "Au4": -0.08, "Au5": -0.24, "Bi1": 0.6, "Bi2": 0.67}, "mean_basin_volumes_Å3": {"Au": 20.1, "Bi": 25.1}}, "structure": {"cell": {"a": 5.625, "c": 41.733}, "sites": [["Au", "3a", 0, 0, 0], ["Au", "6c", 0, 0, 0.1125], ["Au", "6c", 0, 0, 0.2212], ["Au", "9d", 0.5, 0, 0.5], ["Au", "18h", 0.1653, 0.8347, 0.7222], ["Bi", "6c", 0, 0, 0.3531], ["Bi", "6c", 0, 0, 0.4325]], "relaxed_in": "r²SCAN", "starting_structure": "a calculated one from the Alexandria database"}, "ground_state": {"method": "r²SCAN", "program": "our DFT code", "energy_above_hull_meV_per_atom": 47, "magnetic_order": "none"}, "notes_on_the_results": {"notes": ["The remaining notes are on the crystal's structure and ground state.", "Spin–orbit coupling takes the ground state's density of states at the Fermi level from 0.18 to 0.24 per eV per atom."]}, "run_times": {"this_property": ["Our DFT code, r²SCAN single point with Bader charges (18 atoms, 338 k-points): 26 s on 16 vCPUs (Intel Xeon)."]}}